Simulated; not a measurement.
{"defect": "a vacancy of N", "passivant": "OH", "place": "1.2 Å into the amorphous Si₃N₄ from interface 1, the metal face, (0001), of Al₀.₂₅Ga₀.₇₅N under Si₃N₄", "stack": "Si₃N₄ on the polar faces of Al₀.₂₅Ga₀.₇₅N", "series": ["the passivants of one N vacancy (at N253, a vacancy of N) in a stack of Si₃N₄ on the polar faces of Al₀.₂₅Ga₀.₇₅N, by the passivant", "OH, at the vacancy that N253 leaves in a stack of Si₃N₄ on the polar faces of Al₀.₂₅Ga₀.₇₅N, and in stacks of the same bonding, by the channel's share of Al"], "model": "The clean cell has 292 atoms and is 11.5 × 11.5 Å in the plane. It repeats 12 Å of Al₀.₂₅Ga₀.₇₅N and 11 Å of amorphous Si₃N₄, with no vacuum. In the plane the Al₀.₂₅Ga₀.₇₅N has r²SCAN's lattice constant of GaN (a = 3.184 Å). About a quarter of each plane's cations are Al, at random, but its band edges are an ordered alloy's. The film is one small network of about 3.0 g/cm³, which stands in for the glass. 10% of its atoms are H, which its band edges and permittivity leave out. Interface 1 has ten Ga–N and three Al–N bonds to the film. Interface 2 has seven N–Si bonds to the film, with three threefold N atoms left unbonded to it. Both faces' bonding was chosen by counting electrons, to fill every bond and to offset the crystal's polarisation. In r²SCAN the highest filled level, which lies mostly on N in the film, is 0.5 eV over the channel's valence edge. The cell has one twofold N atom, five fourfold N atoms and one fivefold Si atom. The cell has the bonds of a model of Si₃N₄ on the polar faces of GaN. That is one of 48 networks that were annealed by switching bonds under a model of springs, with 21 H atoms on chosen sorts of site. The learned potential PET-MAD relaxed the lowest, and r²SCAN chose among eight for a low energy, a clean gap, a small field in the channel and a usual density. The cell was aged until 47 anneals and pushes with PET-MAD proposed nothing that r²SCAN put 0.01 eV lower. r²SCAN then relaxed its atoms and its period. A real interface has many local structures, and this is only one.", "method": "Plane-wave PAW DFT in our DFT code, with waves that fade out about a cutoff of 510 eV and end at 561, the one k-point (¼, ¼, ¼) and 0.01 eV of Gaussian smearing. The meta-GGA r²SCAN and the screened hybrid HSE06 each relaxed all the atoms, at a fixed lattice. The learned potential PET-MAD, which knows no charge, relaxed 72 starts of the bare defect and 94 with the passivant, and proposed their forms. Rough neutral single points, and then the relaxed states' orbitals, suggested which charges could be stable with the Fermi level between about 0.0 and 5.1 eV on HSE06's scale below. No charge past ±4 was tried, nor past ±2 in a cell that differs from the clean one only by an O atom or an added H. r²SCAN relaxed the likeliest forms, and any that were built by rule, with the charge +3, +2, +1, 0, −1, −2, −3 or −4 when bare and +2, +1 or 0 with the passivant. In each charge that the bare defect or the passivated one held, it also relaxed any new form among the lowest two that another learned potential found from those forms and 32 or more distortions. For the bare and the passivated defect that search had two rounds, whose starts and forms are counted together, repeats included. The second had more and other distortions, and handed up to twice as many forms to r²SCAN. HSE06 relaxed the lowest of them, and further starts. Each charge's lowest state was then solved again with a free spin and a search for lower electronic states. A charge counts only if it stays at the defect, and its periodic images are removed by this study's own solution of Komsa and Pasquarello's model for layered dielectrics. The single points are only of the charges that HSE06 holds. So small a cell can't show a shallow level. A layer's band edges are calculated apart, in the same functional on a k-mesh, and lined up by the potential at its inner atoms. They are the bulk material's, and lack a thin layer's confinement, though a monolayer's are those of the lone sheet. A crystal's have r²SCAN's shift from spin–orbit coupling, which nothing else has, and a glass's lie in the tails of its bands. No energy has vibrations or temperature.", "known_errors": "Against 10 measured activation energies of H₂'s reaction with dangling bonds and of the H's loss, with zero-point terms, HSE06 was 0.35 eV off on average (16% of their size). That missed our marks, but beat predicting no change between like cases. The others' mean misses were: HISS 0.36 eV (17%), r²SCAN 0.39 eV (18%). At the Si and Ge of a channel, its barriers counted from H₂ in the gas were on average 0.33 eV too low (21%), and its energies to free an H atom 0.48 eV too high (18%). Some of the measured barriers count from H₂ dissolved in the oxide, which could move that first error by 0.1 eV (6%) either way. Those are all in Si, SiGe, SiC or SiO₂, and no other material's, passivant's or step's energy was checked. r²SCAN's anharmonic X–H stretches were on average 2.6% from 12 measured ones, some of them on free surfaces. That failed our check, as it did no better between like cases than predicting no change. Against 10 measured levels of dangling bonds at Si and SiC under SiO₂, HSE06 was 0.58 eV off on average (28% of the gap). That failed our check, as it did no better between like cases than predicting no change. On Si its +1/0 levels were on average 0.31 eV too low (28%), and its 0/−1 levels 0.13 eV too high (12%). On SiC those of a C adatom over a second-layer C, which may not be the measured centre, were 2.01 eV too high (62%). On the hollow site, which was tried afterwards, its +1/0 level was 0.43 eV too low (13%), and its 0/−1 level 0.92 eV too high (28%). Against 46 measured levels of main-group defects in bulk crystals, placed in the middle of such stacks' channels, HSE06 gave a value for 43, and was 0.13 eV off on average (7% of the gap). That missed our marks, but beat predicting no change between like cases. Against 24 measured levels of transition metals placed likewise, HSE06 was 0.18 eV off on average (13% of the gap). That passed our check. Against 9 measured levels in insulators, which are less surely assigned, HSE06 gave a value for 7, and was 0.54 eV off on average (8% of the insulator's calculated gap), mostly too low. That missed our marks, but beat predicting no change between like cases. Against 36 measured valence offsets at insulators, HSE06 was 0.73 eV off on average (36% of their size), mostly too low. That missed our marks, but beat predicting no change between like cases. HSE06's isotropic hyperfine couplings were a median of 22% from 9 measured ones. That missed our marks, but beat predicting no change between like cases. This stack's HSE06 barrier for holes from Al₀.₂₅Ga₀.₇₅N into amorphous Si₃N₄, at its (0001) face, is 0.83 eV (19% of the latter layer's calculated gap) under one laboratory's measurement. This stack's HSE06 barrier for electrons from Al₀.₂₅Ga₀.₇₅N into amorphous Si₃N₄, at its (0001) face, is 0.70 eV (94%) over one laboratory's measurement. At the nitride's K centre (a dangling bond on Si with three N behind it), HSE06 had the neutral's spin on that Si, as measured, at 6 of 6 sites, and the measured negative U at 2 of 6 sites (with no value at 1). The mean of its two levels was 1.22 eV too low (27% of the gap). This is no independent check. A 4×4 k-mesh moved r²SCAN's formation energies of seven defects by up to 0.03 eV (about 1%) in a stack on Si that is 12 Å wide, and a Si vacancy's by 0.18 eV (about 5%) in one of 11 Å. The search for forms had one round unless the method says two, and it can miss a lower one, above all in a glass. After one round, a harder search put some charge over 0.1 eV lower in r²SCAN in 18 of 70 random defects, by 0.55 eV on average (19% of those formation energies) and up to 1.3. After two, a third round did so in 8 of 50 others, by 0.47 eV on average (23% of those formation energies) and up to 1.0. A state with fewer than two unpaired electrons had our DFT code's light search for lower electronic states, and its standard one lowered none of 180 such states. In 139 defects, VASP's r²SCAN levels on the same structures differed by 0.02 eV on average (0.8% of the first layer's HSE06 gap). In 73 cases drawn at random, a wider search from another seed found a passivated form over 0.1 eV lower in r²SCAN for 21, by up to 3.44 eV (74% of its binding energy). In 69 cases, VASP's r²SCAN binding energy on the same structures differed by 0.03 eV on average (0.5%).", "notes": ["In HSE06's charge +2 the group has come apart, as H294 has left it.", "In HSE06's charge +1 the group has come apart, as H294 has left it.", "In HSE06's charge 0 the group has come apart, as H294 has left it.", "In HSE06 the valence band of amorphous Si₃N₄ reaches into the gap of Al₀.₂₅Ga₀.₇₅N, to 0.69 eV, so a level or a Fermi level under that lies in that band.", "Bare: A level within about 1 eV of an edge of amorphous Si₃N₄ may be that of a carrier which the glass traps by itself, beside the defect.", "With the passivant: In HSE06's charge 0 one of the stack's own H atoms has left its bond (N155–H156), which makes another defect. Its energy and levels include that reaction."], "conventions": "Edges, levels and orbitals count from each functional's own valence edge of Al₀.₂₅Ga₀.₇₅N, where that layer comes nearest to the bare defect. A built-in field makes that edge vary with depth, which moves any energy that changes the charge. A binding energy is what it takes to remove the passivant, and a reaction energy is negative where passivation gives energy off. An energy at an edge or at mid-gap has the Fermi level there in Al₀.₂₅Ga₀.₇₅N, and each defect in its lowest held charge. Atoms keep their numbers in the clean stack, added ones follow those, and z runs across the layers. Each near atom is at its periodic image nearest the defect, so a bond may cross the cell's edge. An IAO charge is an atom's charge in our DFT code's intrinsic atomic orbitals.", "band_edges_eV": {"HSE06": {"Al₀.₂₅Ga₀.₇₅N": {"valence": 0.0, "conduction": 3.72}, "amorphous Si₃N₄": {"valence": 0.69, "conduction": 5.13}}, "HISS": {"Al₀.₂₅Ga₀.₇₅N": {"valence": 0.0, "conduction": 4.6}, "amorphous Si₃N₄": {"valence": 0.62, "conduction": 5.89}}, "TASK": {"Al₀.₂₅Ga₀.₇₅N": {"valence": 0.0, "conduction": 3.68}, "amorphous Si₃N₄": {"valence": 0.77, "conduction": 5.28}}, "r²SCAN": {"Al₀.₂₅Ga₀.₇₅N": {"valence": 0.0, "conduction": 2.9}, "amorphous Si₃N₄": {"valence": 0.75, "conduction": 4.3}}, "G₀W₀ from HSE06, in the bulk crystal, on HSE06's scale, with no like correction to the defect's levels": {"known_error": "G₀W₀'s edges aren't shown to be better than the hybrids'. It has no vertex terms or vibrations, its gap of Si is 1.41 eV, or 26% over the 1.12 measured at room temperature, and a start from r²SCAN made seven crystals' gaps 6 to 15% narrower.", "Al₀.₂₅Ga₀.₇₅N": {"valence": -0.83, "conduction": 3.66}}}, "binding_energy_eV": {"against a free OH radical": {"with both in charge +2": {"HSE06": 7.59, "HISS": 8.07, "r²SCAN": 7.69}, "with both in charge +1": {"HSE06": 5.25, "HISS": 5.65, "r²SCAN": 5.43}, "with both in charge 0": {"HSE06": 6.19, "HISS": 6.57, "r²SCAN": 6.47}, "at the valence edge": {"HSE06": 6.24, "HISS": 6.27, "r²SCAN": 7.01}, "at mid-gap": {"HSE06": 6.45, "HISS": 6.86, "r²SCAN": 6.39}, "at the conduction edge": {"HSE06": 5.61, "HISS": 5.6, "r²SCAN": 6.13}}}, "reaction_energy_at_mid-gap_eV": {"exchanging atoms with O₂ molecules and H₂ molecules": {"HSE06": -6.06, "HISS": -6.63, "r²SCAN": -5.94}, "from H₂O, giving off 1/2 H₂": {"HSE06": -3.44, "HISS": -3.87, "r²SCAN": -3.46}}, "effect on the gap of Al₀.₂₅Ga₀.₇₅N": {"bare, it has a deep level in the gap; with the passivant, it has a deep level in the gap": ["HSE06", "HISS", "TASK", "r²SCAN"]}, "lowest_held_charges_as_the_Fermi_level_rises_through_that_gap": {"bare": {"HSE06": ["+3", "+1", "0", "−1"], "HISS": ["+3", "+1", "0", "−1"], "TASK": ["+3", "+1", "0", "−1"], "r²SCAN": ["+3", "+1", "0", "−1"]}, "passivated": {"HSE06": ["+2", "0"], "HISS": ["+2", "0"], "TASK": ["+2", "0"], "r²SCAN": ["+2", "0"]}}, "charge_transition_levels_eV": {"bare": {"+3/+2, which are never the lowest together in HSE06": {"HSE06": 1.35, "HISS": 1.8, "TASK": 0.81, "r²SCAN": 0.69}, "+3/+1": {"HSE06": 1.03, "HISS": 1.45, "TASK": 0.48, "r²SCAN": 0.42}, "+2/+1, which are never the lowest together in HSE06": {"HSE06": 0.72, "HISS": 1.09, "TASK": 0.15, "r²SCAN": 0.15}, "+1/0": {"HSE06": 2.93, "HISS": 3.39, "TASK": 2.59, "r²SCAN": 2.34}, "0/−1": {"HSE06": 3.15, "HISS": 3.63, "TASK": 2.73, "r²SCAN": 2.56}}, "passivated": {"+2/+1, which are never the lowest together in HSE06": {"HSE06": 3.05, "HISS": 3.51, "TASK": 2.63, "r²SCAN": 2.41}, "+2/0": {"HSE06": 2.53, "HISS": 2.99, "TASK": 1.94, "r²SCAN": 1.86}, "+1/0, which are never the lowest together in HSE06": {"HSE06": 2.0, "HISS": 2.47, "TASK": 1.25, "r²SCAN": 1.3}}}, "agreement_of_the_functionals": {"spread_of_the_binding_energy_at_mid-gap": "0.47 eV, or 7% of HSE06's binding energy", "all_give_the_reaction_with_the_elements_one_sign": true}, "bare_at_mid-gap_in_HSE06": [{"charge": "+1", "net_spin_moment_mu_B": 0, "atoms": [{"atom": "Si211", "bonds_angstrom": {"N276": 1.704, "N275": 1.74, "N151": 1.791}, "bond_angles_degrees": [109.9, 110.2, 116.5], "iao_charge": 1.22, "iao_charge_in_the_clean_stack": 1.47}, {"atom": "Si198", "bonds_angstrom": {"N243": 1.705, "N238": 1.723, "N262": 1.749}, "bond_angles_degrees": [103.0, 107.1, 125.3], "iao_charge": 1.24, "iao_charge_in_the_clean_stack": 1.47}, {"atom": "Ga149", "bonds_angstrom": {"N135": 1.95, "N133": 1.957, "N123": 1.973}, "bond_angles_degrees": [107.6, 109.9, 110.8], "iao_charge": 0.58, "iao_charge_in_the_clean_stack": 0.84}], "distances_across_the_defect_angstrom": {"Si198–Ga149": 2.87, "Si211–Ga149": 2.88, "Si211–Si198": 3.05}, "largest_move_of_a_host_atom_angstrom": {"within 5 Å": 0.15, "beyond": 0.04}, "localised_orbitals": [{"eV": 3.55, "spin": "both", "filling": 0.0, "share_on_the_near_atoms": 0.84, "largest_shares": {"Si211": 0.25, "Si198": 0.23, "Ga149": 0.08, "N276": 0.07}}, {"eV": 4.41, "spin": "both", "filling": 0.0, "share_on_the_near_atoms": 0.35, "largest_shares": {"Ga149": 0.09, "Si198": 0.06, "Si211": 0.04, "N135": 0.04}}], "included_correction_for_periodic_images_eV": 0.12}], "passivated_in_HSE06": [{"charge": "+2", "net_spin_moment_mu_B": 0, "atoms": [{"atom": "O293", "bonds_angstrom": {"Si211": 1.738, "Si198": 1.756, "Ga149": 2.032}, "bond_angles_degrees": [111.0, 112.1, 119.8], "iao_charge": -0.81}, {"atom": "H294", "bonds_angstrom": {"N155": 1.03}, "iao_charge": 0.3}, {"atom": "N155", "bonds_angstrom": {"H294": 1.03, "H156": 1.041, "Si215": 1.839, "Ga150": 2.099}, "bond_angles_degrees": [95.4, 95.4, 103.5, 109.3, 111.1, 134.2], "iao_charge": -0.81, "iao_charge_in_the_clean_stack": -0.91}, {"atom": "Si231", "bonds_angstrom": {"N278": 1.617, "N266": 1.726, "N280": 1.729, "N169": 1.869}, "bond_angles_degrees": [85.5, 86.0, 114.9, 116.7, 119.0, 128.2], "iao_charge": 1.47, "iao_charge_in_the_clean_stack": 1.49}, {"atom": "Si201", "bonds_angstrom": {"H160": 1.558, "N272": 1.718, "N241": 1.811, "N157": 1.948}, "bond_angles_degrees": [95.9, 102.5, 103.4, 104.1, 107.4, 138.3], "iao_charge": 1.29, "iao_charge_in_the_clean_stack": 1.4}, {"atom": "N278", "bonds_angstrom": {"Si231": 1.617, "Si215": 1.678}, "bond_angles_degrees": [114.2], "iao_charge": -1.17, "iao_charge_in_the_clean_stack": -1.15}], "new_bonds_angstrom": {"Ga149–O293": 2.03, "N155–H294": 1.03, "H160–Si201": 1.56, "N169–Si231": 1.87, "Si198–O293": 1.76, "Si211–O293": 1.74}, "broken_bonds_angstrom": {"N155–Si231": 3.25, "Si201–N278": 2.69}, "largest_move_of_a_host_atom_angstrom": {"within 5 Å": 0.78, "beyond": 0.26}, "included_correction_for_periodic_images_eV": 0.43, "near_atoms_angstrom": {"O293": [-0.57, -1.81, 0.11], "H156": [-1.3, 1.27, 0.99], "N135": [0.02, 0.18, -2.15], "N242": [0.12, 1.1, 2.17], "H294": [-2.42, 0.35, 0.27], "Ga142": [1.88, 0.56, -1.51], "N155": [-2.1, 1.32, 0.33], "N240": [2.5, 0.32, 0.43], "Ga149": [-0.44, -1.66, -1.91], "Ga150": [-1.43, 1.44, -1.66], "Si229": [1.82, 1.07, 1.74], "Si211": [0.77, -2.72, 0.76], "Si198": [-2.2, -2.16, 0.65], "N262": [-2.07, -1.6, 2.29], "H159": [0.77, 3.44, -0.14], "N291": [1.98, 2.75, 2.01], "Al136": [0.84, 3.63, -1.72], "Si215": [-3.59, 1.94, 1.22], "N151": [0.28, -4.3, 0.08], "N243": [-2.42, -3.76, 0.13], "N280": [-0.77, 3.84, 2.47], "Si231": [-2.21, 4.3, 1.63], "H160": [4.24, 3.12, -0.01], "N266": [-2.0, 4.9, 0.02], "N278": [-3.52, 3.43, 1.99], "N272": [-4.86, 2.16, 0.1], "N169": [-1.36, -5.42, 2.16], "N241": [5.03, 2.35, 2.38], "Si201": [5.52, 3.23, 0.87], "N157": [-5.49, 5.04, 0.33]}}, {"charge": "+1", "net_spin_moment_mu_B": 1, "atoms": [{"atom": "O293", "bonds_angstrom": {"Si211": 1.708, "Si198": 1.718, "Ga149": 2.199}, "bond_angles_degrees": [112.2, 112.8, 123.0], "iao_charge": -0.85}, {"atom": "H294", "bonds_angstrom": {"N135": 1.022}, "iao_charge": 0.3}, {"atom": "Ga120", "bonds_angstrom": {"N105": 1.939, "N104": 1.946, "N97": 1.947}, "bond_angles_degrees": [110.5, 111.6, 113.9], "iao_charge": 0.63, "iao_charge_in_the_clean_stack": 0.85}, {"atom": "N135", "bonds_angstrom": {"H294": 1.022, "Ga150": 1.972, "Ga149": 1.989, "Ga142": 1.999}, "bond_angles_degrees": [100.2, 102.4, 102.8, 108.9, 111.9, 126.8], "iao_charge": -0.81, "iao_charge_in_the_clean_stack": -0.83}], "new_bonds_angstrom": {"N135–H294": 1.02, "Ga149–O293": 2.2, "Si198–O293": 1.72, "Si211–O293": 1.71}, "broken_bonds_angstrom": {"Ga120–N135": 3.19}, "largest_move_of_a_host_atom_angstrom": {"within 5 Å": 0.98, "beyond": 0.15}, "hirshfeld_spins": {"Ga120": 0.33, "Ga149": 0.15, "N104": 0.09, "N135": 0.09}, "hyperfine_couplings_MHz": [{"atom": "Ga120", "isotope": "Ga-69", "isotropic": 1246.6, "principal_values": [1149.8, 1151.9, 1438.2]}, {"atom": "Ga149", "isotope": "Ga-69", "isotropic": 149.7, "principal_values": [112.2, 113.8, 223.2]}, {"atom": "N135", "isotope": "N-14", "isotropic": 63.8, "principal_values": [60.5, 60.8, 70.0]}, {"atom": "H294", "isotope": "H-1", "isotropic": 46.1, "principal_values": [41.3, 44.3, 52.8]}], "localised_orbitals": [{"eV": 3.2, "spin": "down", "filling": 0.0, "share_on_the_near_atoms": 0.27, "largest_shares": {"Ga120": 0.29, "Ga149": 0.14, "N104": 0.08, "N135": 0.08}}], "included_correction_for_periodic_images_eV": 0.12}, {"charge": "0", "net_spin_moment_mu_B": 0, "atoms": [{"atom": "O293", "bonds_angstrom": {"Si211": 1.753, "Si198": 1.757, "Ga149": 2.029}, "bond_angles_degrees": [111.2, 111.4, 119.7], "iao_charge": -0.82}, {"atom": "H294", "bonds_angstrom": {"Si229": 1.482}, "iao_charge": -0.18}, {"atom": "N155", "bonds_angstrom": {"Si215": 1.726, "Si231": 1.787, "Ga150": 2.001}, "bond_angles_degrees": [86.1, 127.8, 129.7], "iao_charge": -1.04, "iao_charge_in_the_clean_stack": -0.91}, {"atom": "H156", "bonds_angstrom": {"N242": 1.014}, "iao_charge": 0.32, "iao_charge_in_the_clean_stack": 0.32}, {"atom": "Si229", "bonds_angstrom": {"H294": 1.482, "N240": 1.651, "N291": 1.698, "N242": 1.786}, "bond_angles_degrees": [87.8, 99.3, 103.1, 113.2, 125.0, 126.2], "iao_charge": 1.32, "iao_charge_in_the_clean_stack": 1.46}, {"atom": "N285", "bonds_angstrom": {"Si205": 1.612, "Si197": 1.636}, "bond_angles_degrees": [123.9], "iao_charge": -1.18, "iao_charge_in_the_clean_stack": -1.15}], "new_bonds_angstrom": {"Ga149–O293": 2.03, "H156–N242": 1.01, "Si198–O293": 1.76, "Si211–O293": 1.75, "Si229–H294": 1.48}, "broken_bonds_angstrom": {"N155–H156": 2.45, "Si229–N285": 2.92}, "largest_move_of_a_host_atom_angstrom": {"within 5 Å": 1.31, "beyond": 0.18}, "included_correction_for_periodic_images_eV": 0.0}], "hydrogen's_vibrations_in_r²SCAN": {"charge": "+2", "stretches_with_only_that_bond's_atoms_moving_per_cm": [{"bond": "N155–H294", "length_angstrom": 1.033, "with_H": {"harmonic": 3203, "anharmonic_fundamental": 2988}, "with_D": {"harmonic": 2341, "anharmonic_fundamental": 2226}}]}, "higher_forms_with_the_passivant": {"charge +2": {"HSE06": [{"eV_higher": 0.2, "net_spin_moment_mu_B": 0, "new_bonds_angstrom": {"Ga149–O293": 2.04, "N155–H294": 1.01, "H156–N242": 1.01, "Si198–O293": 1.76, "Si211–O293": 1.75}, "broken_bonds_angstrom": {"N155–H156": 2.63}}], "r²SCAN": [{"eV_higher": 0.16, "net_spin_moment_mu_B": 0, "new_bonds_angstrom": {"Ga149–O293": 2.04, "N155–H294": 1.01, "H156–N242": 1.01, "Si198–O293": 1.76, "Si211–O293": 1.75}, "broken_bonds_angstrom": {"N155–H156": 2.63}}, {"eV_higher": 0.24, "net_spin_moment_mu_B": 0, "new_bonds_angstrom": {"Ga149–O293": 2.04, "N155–H294": 1.01, "H156–N242": 1.02, "N169–Si231": 1.88, "Si198–O293": 1.76, "Si211–O293": 1.74}, "broken_bonds_angstrom": {"N155–H156": 2.06, "N155–Si231": 3.02}}, {"eV_higher": 0.31, "net_spin_moment_mu_B": 0, "new_bonds_angstrom": {"Ga149–O293": 2.05, "N169–Si231": 1.9, "Si198–O293": 1.72, "Si211–O293": 1.74, "N238–H294": 1.02}, "broken_bonds_angstrom": {"N155–Si231": 3.12}}, {"eV_higher": 0.35, "net_spin_moment_mu_B": 0, "new_bonds_angstrom": {"Ga149–O293": 2.05, "N155–H294": 1.02, "H156–N242": 1.05, "N169–Si231": 1.88, "Si198–O293": 1.76, "Si211–O293": 1.74}, "broken_bonds_angstrom": {"N155–H156": 1.76, "N155–Si231": 3.16}}, {"eV_higher": 0.53, "net_spin_moment_mu_B": 0, "new_bonds_angstrom": {"N135–H294": 1.03, "Ga149–O293": 2.03, "Si198–O293": 1.75, "Si211–O293": 1.74}, "broken_bonds_angstrom": {"Ga120–N135": 3.27}}]}, "charge +1": {"HSE06": [{"eV_higher": 0.16, "net_spin_moment_mu_B": 1, "new_bonds_angstrom": {"N135–H294": 1.02, "Ga149–O293": 2.24, "H156–N242": 1.03, "Si198–O293": 1.72, "Si211–O293": 1.7}, "broken_bonds_angstrom": {"Ga120–N135": 3.17, "N155–H156": 1.99}}], "r²SCAN": [{"eV_higher": 0.15, "net_spin_moment_mu_B": 1, "new_bonds_angstrom": {"N135–H294": 1.02, "Ga149–O293": 2.24, "H156–N242": 1.03, "Si198–O293": 1.72, "Si211–O293": 1.71}, "broken_bonds_angstrom": {"Ga120–N135": 3.16, "N155–H156": 1.99}}, {"eV_higher": 0.56, "net_spin_moment_mu_B": 1, "new_bonds_angstrom": {"N135–H294": 1.05, "Ga149–O293": 2.03, "Ga150–H294": 1.86, "Si198–O293": 1.76, "Si211–O293": 1.75}, "broken_bonds_angstrom": {"N135–Ga150": 2.89}}, {"eV_higher": 0.71, "net_spin_moment_mu_B": 1, "new_bonds_angstrom": {"Ga149–O293": 2.03, "H159–H294": 0.92, "Si198–O293": 1.76, "Si211–O293": 1.75}}]}, "charge 0": {"HSE06": [{"eV_higher": 0.18, "net_spin_moment_mu_B": 0, "new_bonds_angstrom": {"Ga149–O293": 2.02, "Si198–O293": 1.76, "Si211–O293": 1.75, "Si229–H294": 1.51}, "broken_bonds_angstrom": {"Si229–N285": 2.84}}], "r²SCAN": [{"eV_higher": 0.19, "net_spin_moment_mu_B": 0, "new_bonds_angstrom": {"Ga149–O293": 2.02, "Si198–O293": 1.76, "Si211–O293": 1.76, "Si229–H294": 1.51}, "broken_bonds_angstrom": {"Si229–N285": 2.85}}, {"eV_higher": 0.36, "net_spin_moment_mu_B": 0, "new_bonds_angstrom": {"Ga120–Ga149": 2.44, "N135–H294": 1.02, "Si198–O293": 1.68, "Si211–O293": 1.67}, "broken_bonds_angstrom": {"Ga120–N135": 3.23}}, {"eV_higher": 0.48, "net_spin_moment_mu_B": 0, "new_bonds_angstrom": {"Ga149–O293": 2.06, "Ga150–H294": 1.69, "Si198–O293": 1.76, "Si211–O293": 1.75}}, {"eV_higher": 0.64, "net_spin_moment_mu_B": 0, "new_bonds_angstrom": {"Ga149–O293": 2.04, "Ga150–H294": 1.56, "Si198–O293": 1.76, "Si211–O293": 1.72}, "broken_bonds_angstrom": {"Ga150–N155": 2.58}}, {"eV_higher": 0.73, "net_spin_moment_mu_B": 0, "new_bonds_angstrom": {"Ga149–O293": 1.96, "Si198–O293": 1.89, "Si198–H294": 1.57, "Si211–O293": 1.64}}]}}, "run_times": ["r²SCAN relaxation in our DFT code, 36 runs (291 to 292 atoms): 58 to 927 s each on 16 vCPUs (AMD EPYC, Intel Xeon).", "search of the defect's forms with the learned potential PET-MAD, 4 runs (291 to 293 atoms): 294 to 720 s each on 16 vCPUs (AMD EPYC, Intel Xeon).", "r²SCAN single point with a search for lower states in our DFT code, 7 runs (291 to 292 atoms): 137 to 344 s each on 16 vCPUs (AMD EPYC).", "r²SCAN rough single points on the proposed forms in our DFT code, 14 runs (291 to 293 atoms): 73 to 173 s each on 16 vCPUs (AMD EPYC, AMD EPYC 9755, Intel Xeon, Intel Xeon 6975P-C).", "relaxations with a learned potential, and not DFT, 16 runs (291 to 293 atoms): 6 to 19 s each on one shared H100.", "HSE06 relaxation in our DFT code, 4 runs (291 to 292 atoms): 342 to 545 s each on 16 vCPUs (AMD EPYC).", "HSE06 single point with a search for lower states in our DFT code, 5 runs (291 to 292 atoms): 37 to 100 s each on one H200.", "HSE06 relaxation in our DFT code, 4 runs (291 atoms): 17 to 34 s each on one H200.", "HSE06 single point with a search for lower states in our DFT code, 4 runs (291 to 293 atoms): 38 to 51 s each on one H100.", "HISS single point with a search for lower states in our DFT code, 6 runs (291 to 293 atoms): 54 to 68 s each on one H100.", "HISS single point with a search for lower states in our DFT code, 3 runs (291 to 292 atoms): 49 to 59 s each on one H200.", "TASK single point with a search for lower states in our DFT code, 6 runs (291 to 292 atoms): 134 to 431 s each on 16 vCPUs (AMD EPYC).", "r²SCAN relaxation in our DFT code, 26 runs (292 to 293 atoms): 12 to 45 s each on one H100.", "r²SCAN single point with a search for lower states in our DFT code, 3 runs (293 atoms): 15 to 17 s each on one H100.", "HSE06 relaxation in our DFT code, 6 runs (293 atoms): 17 to 25 s each on one H100.", "TASK single point with a search for lower states in our DFT code, 3 runs (293 atoms): 14 to 19 s each on one H100.", "r²SCAN displacements of hydrogen in our DFT code (293 atoms): 366 s on 16 vCPUs (Intel Xeon 6975P-C)."]}